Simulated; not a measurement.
{"formula": "AgPdO2", "space_group": "Pmna", "property": "band gap", "method": {"name": "HSE06, without phonons or spin–orbit coupling", "program": "dft", "known_error": "We have no test on such magnets, and in our tests on 44 magnetic insulators of 3d metals HSE06 missed the measured gap by 0.7 eV on average."}, "notes": ["Whether the gap is direct is judged in the zone of the magnetic cell, which is twice as large as the crystal's primitive cell and folds its bands.", "The remaining notes are on the crystal's structure and ground state.", "r²SCAN can choose the wrong magnetic order, or give one to a crystal that really has none."], "structure": {"cell": {"a": 5.464, "b": 4.463, "c": 4.418}, "sites": [["Ag", "2a", 0, 0, 0], ["Pd", "2c", 0.5, 0.5, 0], ["O", "4g", 0.25, 0.2763, 0.25]], "relaxed_in": "r²SCAN", "starting_structure": "a calculated one from the Alexandria database"}, "values": {"band_gap_eV": 1.42, "gap_type": "indirect", "least_direct_gap_eV": 1.52, "sizes_of_the_largest_moments_within_atomic_spheres_μB": {"Ag": 0.44}}, "ground_state": {"method": "r²SCAN", "program": "dft", "energy_above_hull_meV_per_atom": 52, "band_gap_eV": 0.12, "magnetic_order": "antiferromagnetic"}, "notes_on_the_results": {"notes": ["The remaining notes are on the crystal's structure and ground state.", "The crystal lies 52 meV per atom above another structure of this formula, one from the Materials Project in space group P2/m."]}, "run_times": {"this_property": ["HSE06 single point with band energies, 2 runs (16 atoms, 32 k-points, spin-polarised): 72 s (bands at 5 k-points) and 97 s (bands at 4 k-points) on 16 vCPUs (Intel Xeon)."]}}